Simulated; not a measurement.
{"formula": "Na4Fe3AlO8", "space_group": "P1", "property": "refractive index and optical absorption", "method": {"name": "r²SCAN+U by independent particles, moved to HSE06's gap, without excitons, local fields, phonons or spin–orbit coupling", "program": "dft", "known_error": "We have no test on magnets, and in our tests on 54 other crystals with direct gaps over 1.2 eV, it missed the refractive index measured below the gap by 3% on average."}, "notes": ["In a magnet one shift for all transitions is crude, and those within an ion's own shell, which colour many such crystals, are missing.", "The onsets share the error of HSE06's gap. In our tests on 44 magnetic insulators of 3d metals, HSE06 missed the measured gap, mostly an edge of absorption, by 0.7 eV on average, and was usually too wide.", "The remaining notes are on the crystal's structure and ground state.", "In our tests on oxides, the gap in r²SCAN with a U missed measured ones by 0.5 eV on average, and was about as often too wide as too narrow.", "r²SCAN+U can choose the wrong magnetic order, or give one to a crystal that really has none."], "values": {"refractive_index_at_long_wavelengths": 1.76, "electronic_permittivity": 3.08, "refractive_index_at_589_nm": 1.8, "refractive_index_at_589_nm_by_polarisation": {"at 17° from c": 1.79, "at 13° from a": 1.8, "at 21° from b": 1.81}, "birefringence_at_long_wavelengths": 0.019, "birefringence_at_589_nm": 0.022, "abbe_number": 24, "onset_of_direct_absorption_at_1_per_μm_eV": 4.74, "onset_above_band_gap_eV": 0.01, "onset_of_direct_absorption_at_10_per_μm_eV": 4.84, "direct_absorption_at_589_nm_per_μm": 0, "efficiency_of_an_ideal_solar_cell_0.5_μm_thick_by_direct_absorption_percent": 0.0}, "structure": {"cell": {"a": 5.327, "b": 5.621, "c": 7.094, "alpha": 89.89, "beta": 90.04, "gamma": 90.14}, "sites": [["Na", "1a", 0, 0, 0], ["Na", "1a", 0.0011, 0.4919, 0.7488], ["Na", "1a", 0.4955, 0.1431, 0.2485], ["Na", "1a", 0.4976, 0.6467, 0.5081], ["Fe", "1a", 0.011, 0.0049, 0.5041], ["Fe", "1a", 0.0143, 0.5042, 0.2529], ["Fe", "1a", 0.514, 0.6403, 0.9947], ["Al", "1a", 0.5124, 0.1391, 0.7523], ["O", "1a", 0.3599, 0.0336, 0.5476], ["O", "1a", 0.3608, 0.5332, 0.2158], ["O", "1a", 0.4335, 0.965, 0.9527], ["O", "1a", 0.4328, 0.4419, 0.7879], ["O", "1a", 0.8398, 0.1179, 0.7167], ["O", "1a", 0.8594, 0.6178, 0.0349], ["O", "1a", 0.9327, 0.683, 0.4671], ["O", "1a", 0.9348, 0.1816, 0.2866]], "relaxed_in": "r²SCAN+U (U = 2.5 eV on Fe)", "starting_structure": "a calculated one from the Materials Project"}, "ground_state": {"method": "r²SCAN+U", "program": "dft", "energy_above_hull_meV_per_atom": 14, "magnetic_order": "antiferromagnetic"}, "notes_on_the_results": {"notes": ["Every transition is moved up by 1.11 eV, which makes the least direct gap 4.73 eV, as in HSE06. That is also its band gap.", "The transition across r²SCAN+U's least direct gap is weak: its Kane energy 2|p|²/m is 0.05 eV, as a mean over polarisations. No transition at that point up to 3.0 eV higher has a mean Kane energy of 1 eV.", "The polarisations' onsets lie close together: their spread, from where one reaches 1 per μm to where all do, is 0.05 eV.", "Up to 12 eV, the mean ε₂, smoothed by 0.1 eV, has peaks of 3.6 at 5.5 eV, 3.7 at 6.8 eV, 2.0 at 8.4 eV and 2.0 at 10.9 eV."]}, "run_times": {"this_property": ["HSE06 single point with band energies (32 atoms, 12 k-points, bands at 6 k-points, spin-polarised): 62 s on 16 vCPUs (AMD EPYC).", "r²SCAN+U single point with independent-particle optics (32 atoms, 96 k-points, 48-point k-mesh for the optics, 258 bands, k·p interpolation between the k-points, spin-polarised): 8.0 min on 16 vCPUs (Intel Xeon).", "r²SCAN+U single point with independent-particle optics (32 atoms, 96 k-points, 1 k-point for the optics, 84 empty bands, spin-polarised): 5.2 min on 16 vCPUs (Intel Xeon).", "Together these used 3.8 vCPU-hours."]}}